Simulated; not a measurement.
{"formula": "PtS2", "space_group": "P-3m1", "property": "the electronic and static permittivities, Born charges and optical vibrations at Γ", "method": {"name": "a repeat of the dielectric response, starting from the crystal as relaxed in r²SCAN+rVV10", "program": "VASP 6.6.1", "the_first_calculation_was_run_in": "r²SCAN+rVV10", "as_run": ["The repeat took the electronic permittivity from our DFT code, so it doesn't test that."], "by_quantity": ["static permittivity: r²SCAN+rVV10; with our DFT code's ε∞"], "the_first_calculation_in_general": "Perturbation theory gives the electronic permittivity and, except in most magnets, the Born charges. Where it can't take the ground state's functional, another stands in. Harmonic vibrations give the ions' part. Against measurements, r²SCAN's electronic permittivity was typically 5% off (HSE06's 2%), at worst 31% high or 66% low, and the top frequency 3%. Across 120 crystals, r²SCAN's static permittivity was typically 4% off below 20, and 21% above. Our DFT code gives the electrons' response and force constants. A repeat uses VASP. Our own scripts take slopes where runs give only forces or Berry phases, impose symmetry and sum rules, find the modes, and apply Gonze and Lee's formulas."}, "notes": ["The repeat took the electronic permittivity from our DFT code, so it doesn't test that."], "values": {"static_permittivity": "16.2 (with our DFT code's ε∞)", "lowest_optical_vibration_at_Γ_in_cm⁻¹": 305, "highest_vibration_at_Γ_without_the_longitudinal_shift_in_cm⁻¹": 344, "highest_vibration_at_Γ_with_the_longitudinal_shift_in_cm⁻¹": 344}, "structure": {"cell": {"a": 3.552, "c": 5.127}, "sites": [["Pt", "1a", 0, 0, 0], ["S", "2d", "1/3", "2/3", 0.2391]], "relaxed_in": "r²SCAN+rVV10", "starting_structure": "a measured one from the Crystallography Open Database"}, "notes_on_the_results": {"notes": ["The electronic permittivity wasn't repeated. The second code's response to finite fields didn't converge.", "VASP calculated the Born charges from Berry phases, and the vibrations at Γ from displacements, in r²SCAN+rVV10, for the crystal as our DFT code relaxed it.", "Born charges in e, as means over directions: Pt +2.07 (principal values −0.14, +3.18 and +3.18), S −1.04 (principal values −1.59, −1.59 and +0.07).", "Optical vibrations at Γ, without the longitudinal shift, in cm⁻¹: 305 (×2), 310* (×2), 328*, 344. Those marked * are infrared-active. The lowest one's kinetic energy is 100% S, and the highest one's 100% S. With our DFT code's electronic permittivity, the highest frequency with the field of a long polar wave is 344 cm⁻¹.", "With our DFT code's electronic part, whose mean is 14.92, VASP's charges and vibrations give a static permittivity of 19.3 in the plane of a and b and 9.89 along c, with a mean of 16.2. The polar vibrations' mean frequency, weighted by what each adds and taken over inverse squares, is 310 cm⁻¹."]}, "run_times": {"this_calculation": ["VASP, r²SCAN+rVV10 finite-field permittivity and Born charges with their ground state, with its SCF unconverged (3 atoms, 486 k-points): 3.2 h on 16 vCPUs (AMD EPYC).", "VASP, r²SCAN+rVV10 single point with Berry-phase polarisation, 4 runs (3 atoms, 968 k-points): 68 s to 2.2 min each on 16 vCPUs, summing to 7.2 min.", "VASP, r²SCAN+rVV10 forces in one displaced cell for Γ phonons, 3 runs (3 atoms, 450 k-points): 58 to 63 s each on 16 vCPUs, summing to 3.1 min.", "Together these used 53 vCPU-hours."]}}